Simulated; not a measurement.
{"series": "The ions of TiClₙBr, in the gas", "what_changes": "the number of Cl ligands, n", "about": "These values are gathered from the members' own records, and the series may have further members that aren't given here. A pair of members is compared in the methods that have both. The methods disagree on it if two put it in opposite orders, each by more than any stated margin, and it's otherwise too close to tell if one is within that margin. Signs are counted likewise. A percentage is null where the mean size is within the margin. Agreement between methods doesn't show that they're right.", "quantities": [{"quantity": "the vertical ionisation energy, in eV", "methods_and_checks": ["Single points in PySCF, in a triple-zeta basis with diffuse functions (quadruple zeta for CCSD(T)), on ωB97X-D3(BJ) structures, with a shared spin–orbit shift and, unless the value is vertical, zero-point energy. A member may never have been made. The check that follows covers only the members that are marked as within it. On 24 measured vertical ionisation energies of transition metals' compounds (d⁰ and d¹⁰ halides and oxides, metallocenes and two carbonyls), ωB97M-V is off by a mean of 0.22 eV (2.3%), which passes the limit of 5% that was set beforehand, as do its trends."], "members": [{"member": "TiBr", "note": "It's within the check.", "ωB97M-V": 6.95, "PBE0-D3(BJ)": 7.08, "r²SCAN-D4": 7.2, "B2GP-PLYP-D3(BJ)": 6.96, "CCSD(T)": 7.02}, {"member": "TiClBr", "note": "It's within the check.", "ωB97M-V": 8.44, "PBE0-D3(BJ)": 8.34, "r²SCAN-D4": 8.21, "B2GP-PLYP-D3(BJ)": 8.35, "CCSD(T)": 8.4}, {"member": "TiCl2Br", "note": "It's within the check. ωB97M-V is 0.41 eV from CCSD(T) for this value, so the main value is unsure. CCSD(T) is unsure, since its triples move it by 0.86 eV for this value.", "ωB97M-V": 9.35, "PBE0-D3(BJ)": 9.11, "r²SCAN-D4": 8.75, "B2GP-PLYP-D3(BJ)": 8.78, "CCSD(T)": 8.95}, {"member": "TiCl3Br", "note": "It's within the check.", "ωB97M-V": 11.11, "PBE0-D3(BJ)": 10.91, "r²SCAN-D4": 10.74, "B2GP-PLYP-D3(BJ)": 11.07, "CCSD(T)": 11.15}], "agreement": {"margin": 0.05, "all methods": {"on_each_member's_sign": {"agree": 4, "disagree": 0}, "on_each_pair's_order": {"agree": 6, "disagree": 0}}, "PBE0-D3(BJ) against ωB97M-V": {"on_each_member's_sign": {"agree": 4, "disagree": 0}, "on_each_pair's_order": {"agree": 6, "disagree": 0}, "mean_difference": -0.102, "mean_absolute_difference_as_percent_of_the_mean_size": 1.9, "mean_absolute_difference_in_changes_between_members_as_percent_of_their_mean_size": 9.0}, "r²SCAN-D4 against ωB97M-V": {"on_each_member's_sign": {"agree": 4, "disagree": 0}, "on_each_pair's_order": {"agree": 6, "disagree": 0}, "mean_difference": -0.237, "mean_absolute_difference_as_percent_of_the_mean_size": 4.0, "mean_absolute_difference_in_changes_between_members_as_percent_of_their_mean_size": 20.1}, "B2GP-PLYP-D3(BJ) against ωB97M-V": {"on_each_member's_sign": {"agree": 4, "disagree": 0}, "on_each_pair's_order": {"agree": 6, "disagree": 0}, "mean_difference": -0.172, "mean_absolute_difference_as_percent_of_the_mean_size": 2.0, "mean_absolute_difference_in_changes_between_members_as_percent_of_their_mean_size": 13.4}, "CCSD(T) against ωB97M-V": {"on_each_member's_sign": {"agree": 4, "disagree": 0}, "on_each_pair's_order": {"agree": 6, "disagree": 0}, "mean_difference": -0.0825, "mean_absolute_difference_as_percent_of_the_mean_size": 1.5, "mean_absolute_difference_in_changes_between_members_as_percent_of_their_mean_size": 11.1}}}, {"quantity": "the adiabatic ionisation energy, in eV", "methods_and_checks": ["Single points in PySCF, in a triple-zeta basis with diffuse functions (quadruple zeta for CCSD(T)), on ωB97X-D3(BJ) structures, with a shared spin–orbit shift and, unless the value is vertical, zero-point energy. A member may never have been made. Each ion has the lowest form that any start reached. Other isomers weren't searched for, and may lie lower. The check that follows covers only the members that are marked as within it. On 23 measured adiabatic ionisation energies of transition metals' compounds (small oxides, carbonyls, Cp compounds and three monofluorides), ωB97M-V is off by a mean of 0.22 eV (2.9%), which passes the limit of 5% that was set beforehand, as do its trends."], "members": [{"member": "TiBr", "note": "In r²SCAN-D4, TiBr⁺ slid away from the electronic state that it started in.", "ωB97M-V": 6.9, "PBE0-D3(BJ)": 7.03, "r²SCAN-D4": 7.04, "B2GP-PLYP-D3(BJ)": 6.93, "CCSD(T)": 6.98}, {"member": "TiClBr", "ωB97M-V": 8.12, "PBE0-D3(BJ)": 8.01, "r²SCAN-D4": 7.86, "B2GP-PLYP-D3(BJ)": 8.03, "CCSD(T)": 8.04}, {"member": "TiCl2Br", "note": "ωB97M-V is 0.37 eV from CCSD(T) for this value, so the main value is unsure. CCSD(T) is unsure, since its triples move it by 0.76 eV for this value.", "ωB97M-V": 9.09, "PBE0-D3(BJ)": 8.87, "r²SCAN-D4": 8.56, "B2GP-PLYP-D3(BJ)": 8.6, "CCSD(T)": 8.73}, {"member": "TiCl3Br", "ωB97M-V": 10.76, "PBE0-D3(BJ)": 10.66, "r²SCAN-D4": 10.65, "B2GP-PLYP-D3(BJ)": 10.78, "CCSD(T)": 10.86}], "agreement": {"margin": 0.05, "all methods": {"on_each_member's_sign": {"agree": 4, "disagree": 0}, "on_each_pair's_order": {"agree": 6, "disagree": 0}}, "PBE0-D3(BJ) against ωB97M-V": {"on_each_member's_sign": {"agree": 4, "disagree": 0}, "on_each_pair's_order": {"agree": 6, "disagree": 0}, "mean_difference": -0.075, "mean_absolute_difference_as_percent_of_the_mean_size": 1.6, "mean_absolute_difference_in_changes_between_members_as_percent_of_their_mean_size": 8.4}, "r²SCAN-D4 against ωB97M-V": {"on_each_member's_sign": {"agree": 4, "disagree": 0}, "on_each_pair's_order": {"agree": 6, "disagree": 0}, "mean_difference": -0.19, "mean_absolute_difference_as_percent_of_the_mean_size": 3.0, "mean_absolute_difference_in_changes_between_members_as_percent_of_their_mean_size": 17.2}, "B2GP-PLYP-D3(BJ) against ωB97M-V": {"on_each_member's_sign": {"agree": 4, "disagree": 0}, "on_each_pair's_order": {"agree": 6, "disagree": 0}, "mean_difference": -0.133, "mean_absolute_difference_as_percent_of_the_mean_size": 1.8, "mean_absolute_difference_in_changes_between_members_as_percent_of_their_mean_size": 13.3}, "CCSD(T) against ωB97M-V": {"on_each_member's_sign": {"agree": 4, "disagree": 0}, "on_each_pair's_order": {"agree": 6, "disagree": 0}, "mean_difference": -0.065, "mean_absolute_difference_as_percent_of_the_mean_size": 1.8, "mean_absolute_difference_in_changes_between_members_as_percent_of_their_mean_size": 12.3}}}, {"quantity": "the adiabatic electron affinity, in eV", "methods_and_checks": ["Single points in PySCF, in a triple-zeta basis with diffuse functions (quadruple zeta for CCSD(T)), on ωB97X-D3(BJ) structures, with a shared spin–orbit shift and, unless the value is vertical, zero-point energy. A member may never have been made. Each ion has the lowest form that any start reached. Other isomers weren't searched for, and may lie lower. The check that follows covers only the members that are marked as within it. On 36 measured adiabatic electron affinities of transition metals' compounds (mostly oxides and carbonyls, with only two halides), ωB97M-V is off by a mean of 0.20 eV (9.8%), which passes the limit of 12% that was set beforehand, as do its trends."], "members": [{"member": "TiBr", "PBE0-D3(BJ)": 1.03, "r²SCAN-D4": 0.93, "B2GP-PLYP-D3(BJ)": 1.2, "CCSD(T)": 1.36}, {"member": "TiClBr", "note": "The methods disagree on the spin of TiClBr⁻: in CCSD(T) the doublet, at the neutral's structure, is 0.15 eV below the relaxed quartet that is given, in electronic energy. The methods disagree on the spin of TiClBr⁻: the doublet is lower in ωB97M-V, by up to 0.13 eV. The relaxed TiClBr⁻ is taken as the quartet in every method. In ωB97M-V the relaxed TiClBr⁻ is 0.10 eV higher than at the neutral's structure, so it isn't that method's lowest form. Its own record has more doubts.", "ωB97M-V": 1.32, "PBE0-D3(BJ)": 1.42, "r²SCAN-D4": 1.45, "B2GP-PLYP-D3(BJ)": 1.27}, {"member": "TiCl2Br", "ωB97M-V": 2.28, "PBE0-D3(BJ)": 2.12, "r²SCAN-D4": 1.92, "B2GP-PLYP-D3(BJ)": 2.07, "CCSD(T)": 2.05}, {"member": "TiCl3Br", "note": "ωB97M-V is 0.41 eV from CCSD(T) for this value, so the main value is unsure. CCSD(T) is unsure, since its triples move it by 0.71 eV for this value.", "ωB97M-V": 3.16, "PBE0-D3(BJ)": 2.87, "r²SCAN-D4": 2.48, "B2GP-PLYP-D3(BJ)": 2.64, "CCSD(T)": 2.75}]}, {"quantity": "the peak of the total cross section for ionisation by electrons, in Å²", "methods_and_checks": ["The binary-encounter-Bethe (BEB) model, on PySCF's Hartree–Fock orbitals with its threshold moved to DFT's ionisation energy, or on G₀W₀'s levels from ωB97X-D3(BJ). Both have core potentials beyond Ne. On 1 measured peak cross section of a transition metal's compound, BEB on Hartree–Fock's levels is off by 0.30 Å² (2.0%), but that is too few to judge."], "members": [{"member": "TiBr", "BEB on Hartree–Fock's levels": 8.68, "BEB on G₀W₀'s levels": 9.74}, {"member": "TiClBr", "BEB on Hartree–Fock's levels": 10.7, "BEB on G₀W₀'s levels": 11.8}, {"member": "TiCl2Br", "BEB on Hartree–Fock's levels": 12.9, "BEB on G₀W₀'s levels": 14.3}, {"member": "TiCl3Br", "BEB on Hartree–Fock's levels": 15.4, "BEB on G₀W₀'s levels": 17.3}], "agreement": {"BEB on G₀W₀'s levels against BEB on Hartree–Fock's levels": {"on_each_member's_sign": {"agree": 4, "disagree": 0}, "on_each_pair's_order": {"agree": 6, "disagree": 0}, "mean_difference": 1.37, "mean_absolute_difference_as_percent_of_the_mean_size": 11.5, "mean_absolute_difference_in_changes_between_members_as_percent_of_their_mean_size": 12.6}}}, {"quantity": "the mean static electronic polarisability, in Å³", "methods_and_checks": ["ωB97M-V without its VV10 term, in PySCF, with all electrons in x2c-TZVPPall and diffuse functions. The polarisability is the electronic part alone, from the dipole in small static fields. The check that follows covers only the members that are marked as within it. On 16 measured polarisabilities (of hydrides, halides, three metallocenes and OsO4), ωB97M-V is off by a mean of 0.31 Å³ (3.6%), which passes the limit of 6% that was set beforehand, as do its trends."], "members": [{"member": "TiBr", "ωB97M-V": 16.6}, {"member": "TiClBr", "ωB97M-V": 10.8}, {"member": "TiCl2Br", "ωB97M-V": 12.6}, {"member": "TiCl3Br", "ωB97M-V": 15.1}]}]}